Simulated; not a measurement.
{"formula": "SrMg4Au", "space_group": "Pmma", "property": "Bader charges", "method": {"name": "r²SCAN, with Bader's analysis of the density", "program": "our DFT code", "known_error": "In our tests on over 100 crystals, our DFT code's and VASP's mean charges of an element differed by 0.01 e in the median, and by about 0.3 e at most, in perchlorates, where our DFT code's match a calculation with all the electrons."}, "notes": ["Sites are numbered by element in the order of the structure's list, and are given only where an element's atoms differ by 0.05 e or more.", "A Bader charge is not an oxidation state: in a salt it's usually smaller, and in an alloy it also counts how the atoms share the space.", "Our own script averages the atoms' charges, and gives any maximum of the density on a bond between two like atoms of a non-metal or metalloid to those atoms.", "Electrons between the atoms, as in an electride, count as an atom's unless the density has a maximum there.", "The values leave out spin–orbit coupling."], "structure": {"cell": {"a": 8.865, "b": 4.379, "c": 7.896}, "sites": [["Sr", "2e", 0.25, 0, 0.4027], ["Mg", "2a", 0, 0, 0], ["Mg", "2f", 0.25, 0.5, 0.0429], ["Mg", "4j", 0.0662, 0.5, 0.7087], ["Au", "2e", 0.25, 0, 0.8066]], "relaxed_in": "r²SCAN", "starting_structure": "a calculated one from the Alexandria database"}, "values": {"mean_charges_e": {"Sr": 1.25, "Mg": 0.71, "Au": -4.09}, "charges_of_unlike_sites_e": {"Mg1": 1.2, "Mg2": 0.47, "Mg3": 0.59}, "mean_basin_volumes_Å3": {"Sr": 23.4, "Mg": 18.1, "Au": 57.6}}, "ground_state": {"method": "r²SCAN", "program": "our DFT code", "energy_above_hull_meV_per_atom": 11, "magnetic_order": "none"}, "run_times": {"this_property": ["Our DFT code, r²SCAN single point with Bader charges (12 atoms, 320 k-points): 13 s on 16 vCPUs (AMD EPYC)."]}}